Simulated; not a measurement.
{"formula": "CuBSe2", "space_group": "I-42d", "property": "quasiparticle band gap", "method": {"name": "G₀W₀ from r²SCAN with the DFT code's correction for the incomplete basis, without phonons or spin–orbit coupling, but for the values that name the coupling", "program": "The DFT code, with the basis correction from", "known_error": "In our tests on 40 compounds of Cu, G₀W₀ from r²SCAN with the basis correction and the self-energy's diagonal alone missed 26 measured band gaps by 0.3 eV on average (by 14% in the median) and by 0.8 at worst, and was too wide in 6 and too narrow in 20. It lay from 0.19 eV below to 0.78 eV above the 14 measured optical gaps, which excitons can lower, and differed from them by 7% in the median. Spin–orbit coupling was included in those tests."}, "notes": ["For the gap with spin–orbit coupling, each band edge is moved as the coupling moves it in r²SCAN."], "structure": {"cell": {"a": 5.287, "c": 9.67}, "sites": [["Cu", "4a", 0, 0, 0], ["B", "4b", 0, 0, 0.5], ["Se", "8d", 0.2964, 0.25, 0.125]], "relaxed_in": "r²SCAN", "starting_structure": "a calculated one from the Materials Project"}, "values": {"band_gap_eV": 2.55, "gap_type": "direct", "valence_top_at": "Γ", "conduction_bottom_at": "Γ", "least_direct_gap_eV": 2.55, "numerical_error_eV": 0.26, "quasiparticle_weight_at_valence_top": 0.75, "quasiparticle_weight_at_conduction_bottom": 0.79, "gap_between_the_same_states_in_r²SCAN_eV": 1.71, "gap_between_the_same_states_with_bare_exchange_eV": 9.4, "band_gap_with_spin_orbit_eV": 2.53, "least_direct_gap_with_spin_orbit_eV": 2.53}, "ground_state": {"method": "r²SCAN", "program": "dft", "energy_above_hull_meV_per_atom": 42, "band_gap_eV": 1.71, "magnetic_order": "none"}, "notes_on_the_results": {"notes": ["On 32 k-points, with the screening and the empty bands cut off at 100 eV, G₀W₀'s gap is an unconverged 2.05 eV between the final edge states. Extrapolating the mesh, from 16 and 32 points, changes that by +0.06 eV. The DFT code's own correction for the incomplete basis, taken from two further runs on that finer mesh, one without it and one with it and with the program's own choice of bands and screening cutoff, changes it by +0.44 eV. The numerical error is about ±0.26 eV, mostly from the basis. The basis's share of that error isn't measured for this crystal, but is taken as 40% of the correction, and at least 0.25 eV.", "The compact d levels of Cu converge very slowly with the basis in GW, so where they form a band edge, the gap rests on the DFT code's correction for that basis, and may be off by a few tenths of an eV.", "As is usual, this G₀W₀ takes only the self-energy's diagonal, and linearises the quasiparticle equation. The weights Z are from the runs without the basis correction.", "The DFT code gives the quasiparticle levels and their correction for the basis, and our own scripts extrapolate them in k-points and interpolate them onto a denser mesh of k-points."]}, "run_times": {"this_property": ["G₀W₀@r²SCAN quasiparticle energies with their ground state, 2 runs (8 atoms, 361 bands, 100 eV screening cutoff): 81 s (16 k-points) and 2.8 min (32 k-points) on 4 vCPUs (Intel Xeon).", "r²SCAN single point with band energies, 2 runs (8 atoms, 75 k-points): 6 s (bands at 1 k-point) and 8 s (bands at 4 k-points) on 4 vCPUs (Intel Xeon).", "G₀W₀@r²SCAN quasiparticle energies without the basis correction, with their ground state (8 atoms, 32 k-points, 361 bands, 100 eV screening cutoff): 16 s on 4 vCPUs (AMD EPYC).", "G₀W₀@r²SCAN quasiparticle energies with the basis correction, with their ground state (8 atoms, 32 k-points, 253 bands, 101 eV screening cutoff): 16 s on 4 vCPUs (AMD EPYC).", "r²SCAN+SOC single point with band energies (8 atoms, 75 k-points, with a search for the band edges): 27 s on 16 vCPUs (AMD EPYC).", "Together these used 27 vCPU-minutes."]}}